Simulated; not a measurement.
{"formula": "LaPdSb", "space_group": "P6_3/mmc", "property": "Seebeck coefficient against doping and temperature", "of": {"carriers": "electrons"}, "method": {"name": "Boltzmann equation at a constant relaxation time, on r²SCAN's bands with spin–orbit coupling and without rVV10", "program": "The DFT code and BoltzTraP2 26.3.1", "known_error": "In our tests on six undoped semimetals at 300 K, it had the wrong sign in four, and missed the measured coefficients by 9 to 177 μV/K. In later tests with the DFT code on ScAs and WSi₂, whose bands overlap by over 1 eV, it had the right signs, and missed their small coefficients by up to 7 μV/K. Our only test on a doped crystal whose bands overlap by over 0.1 eV in r²SCAN was Cu₃SbSe₄, which is really a semiconductor, and there it missed measured coefficients by up to 340 μV/K. Our checks add no k-points between the lines that a note describes, so a value can occasionally be off by several times what they show, above all where many bands cross near an edge, as in a supercell."}, "notes": ["Each mass is that of one parabolic band with as many electrons and the same conductivity or Seebeck coefficient. Those are of the electrons alone, and count the undoped crystal's own among them.", "The values without an axis are for grains of all orientations side by side.", "While one sign of carrier conducts, the coefficient depends on how the relaxation time changes with energy, and not on its length. The second set of values has scattering in proportion to the density of states, which in doped crystals missed measurements by more, nearly always falling short, and sometimes had the wrong sign. Among undoped semimetals it had the measured sign in CoSi, NbP, NbAs, TaAs and ScAs, but on r²SCAN's bands not in Fe₂VAl.", "Doping only moves the Fermi level in the static crystal's bands, which is crude at 10²¹ per cm³. Phonon drag and polarons are left out, and whether the crystal can be so doped or so heated isn't calculated."], "caution": "Some of these results are doubtful; see the notes after them.", "structure": {"cell": {"a": 4.612, "c": 8.206}, "sites": [["La", "2a", 0, 0, 0], ["Pd", "2c", "1/3", "2/3", 0.25], ["Sb", "2d", "1/3", "2/3", 0.75]], "relaxed_in": "r²SCAN+rVV10", "starting_structure": "a calculated one from the Materials Project"}, "values": {"net_doping_per_cm3": [1e+18, 1e+19, 1e+20, 1e+21], "seebeck_coefficient_microvolt_per_K": {"300 K": [-15, -17, -31, -85], "600 K": [-6, -7, -19, -90], "900 K": [2, 1, -7, -73]}, "seebeck_coefficient_with_scattering_by_density_of_states_microvolt_per_K": {"300 K": [70, 72, 88, 167], "600 K": [45, 46, 53, 106], "900 K": [37, 38, 42, 78]}, "seebeck_coefficient_by_axis_microvolt_per_K": {"a": {"300 K": [-10, -12, -24, -73], "600 K": [5, 4, -6, -67], "900 K": [17, 17, 10, -45]}, "c": {"300 K": [-53, -56, -79, -152], "600 K": [-85, -87, -109, -187], "900 K": [-100, -101, -117, -186]}}, "conductivity_over_relaxation_time_1e18_per_ohm_m_s": {"300 K": [24, 24, 25, 36], "600 K": [33, 33, 33, 40], "900 K": [42, 42, 41, 46]}, "conductivity_over_relaxation_time_by_axis_1e18_per_ohm_m_s": {"a": {"300 K": [32, 32, 33, 46], "600 K": [43, 43, 43, 49], "900 K": [54, 54, 53, 55]}, "c": {"300 K": [8.0, 8.0, 8.5, 17], "600 K": [12, 12, 13, 23], "900 K": [16, 16, 17, 27]}}, "undoped_seebeck_coefficient_microvolt_per_K": {"300 K": -15, "600 K": -6, "900 K": 2}, "undoped_seebeck_coefficient_with_scattering_by_density_of_states_microvolt_per_K": {"300 K": 70, "600 K": 45, "900 K": 37}, "undoped_seebeck_coefficient_by_axis_microvolt_per_K": {"a": {"300 K": -10, "600 K": 5, "900 K": 17}, "c": {"300 K": -53, "600 K": -84, "900 K": -100}}, "undoped_conductivity_over_relaxation_time_1e18_per_ohm_m_s": {"300 K": 24, "600 K": 33, "900 K": 42}, "undoped_conductivity_over_relaxation_time_by_axis_1e18_per_ohm_m_s": {"a": {"300 K": 32, "600 K": 43, "900 K": 54}, "c": {"300 K": 8.0, "600 K": 12, "900 K": 16}}, "undoped_carriers_of_each_sign_per_cm3": {"300 K": 1.7e+20, "600 K": 2.6e+20, "900 K": 3.6e+20}, "fermi_level_above_the_conduction_band_bottom_eV": {"300 K": [-0.02, -0.02, -0.01, 0.04], "600 K": [-0.09, -0.08, -0.07, 0.0], "900 K": [-0.15, -0.15, -0.13, -0.04]}, "conductivity_mass_in_electron_masses": {"300 K": [1.3, 1.3, 1.3, 1.4], "600 K": [1.4, 1.4, 1.4, 1.5], "900 K": [1.5, 1.5, 1.5, 1.5]}, "seebeck_mass_in_electron_masses": {"300 K": [7.8, 7.8, 7.9, 8.1], "600 K": [7.0, 7.0, 7.0, 6.8], "900 K": [5.7, 5.7, 5.7, 5.5]}, "highest_power_factor_over_relaxation_time_1e10_W_per_m_K2_s": {"300 K": 26, "600 K": 33, "900 K": 24}, "doping_at_that_power_factor_per_cm3": {"300 K": 1e+21, "600 K": 1e+21, "900 K": 1e+21}, "seebeck_coefficient_at_that_power_factor_microvolt_per_K": {"300 K": -85, "600 K": -90, "900 K": -73}, "overlap_of_these_bands_eV": 0.29}, "ground_state": {"method": "r²SCAN+rVV10", "program": "dft", "energy_above_hull_meV_per_atom": 0, "magnetic_order": "none"}, "notes_on_the_results": {"notes": ["The undoped crystal's own electrons and holes change the coefficient by 10 μV/K or more up to 10²¹ per cm³ at 300 K, up to 10²¹ at 600 K and up to 10²¹ at 900 K, and the second set's often at heavier doping and lower temperature too. Those values, of which some even have their sign reversed, hang on the overlap, and on giving electrons and holes the same relaxation time.", "The bands have an overlap of 0.29 eV, against an overlap of 0.33 eV without spin–orbit coupling. A narrow gap or an overlap can change much with the method, and these results with it. r²SCAN puts empty f bands too low and filled ones too high, so these results would be unreliable if the narrow f bands of La lay near a band edge, which this calculation doesn't tell.", "Within 0.3 eV of their bottom, the conduction bands have minima at M (3 valleys), at M (3 valleys, 0.03 eV higher), at a point near k = (0.08, 0, 0) (one valley, 0.14 eV higher) and at a point near k = (0, 0, 0.21) (2 valleys, 0.18 eV higher). Here k is in the reciprocal axes of the conventional cell. Valleys with a barrier of under 15 meV between them count as one. Where two bands cross, the interpolation can make the crossing look like a valley.", "The sums count the calculated bands' states within 1.2 eV of the band edges, with BoltzTraP2's limit on the Fermi function's argument (fd._FD_XMAX) set to 60. For the second set, our script finds the mean squared velocity at each energy in bins of 0.005 meV, on up to eight randomly shifted k-meshes.", "BoltzTraP2 interpolated the bands from 2,852 k-points that symmetry leaves distinct, and misses further points near the edges by about 1 meV. The crystal's lattice planes lie up to 8.2 Å apart, so each k-point near a band edge was put on a line of 20 across the zone, at right angles to those planes. As a check, the sums were repeated with lines of half as many, and with a Fourier series that is smoother from one line to the next, and on a coarser mesh of the interpolated bands, each time with other random shifts. That changes the given tables of Seebeck coefficients and conductivities by 3% or less, with a coefficient's size taken as at least 86 μV/K and at most 500.", "If the real crystal has a gap, even HSE06 may leave it too narrow or closed, since the structure was relaxed without one, which can move the bonds that set it.", "The undoped values hang on the overlap, and the coefficient above all on the assumption that electrons and holes have the same relaxation time. At 300 and 600 K the two sets disagree even in its sign, so the bands alone don't settle it.", "The highest power factor is sought among the dopings of 10¹⁷ to 10²¹ per cm³ that give the coefficient the carriers' own sign, and leave the Fermi level within 0.5 eV of the overlap. At 300, 600 and 900 K it is still rising at one of those limits. At 300, 600 and 900 K its coefficient is under 100 μV/K in size, so the carriers' own conduction of heat would leave a poor thermoelectric."]}, "run_times": {"this_property": ["r²SCAN single point, 2 runs (6 atoms): 9 s (75 k-points) and 11 s (726 k-points) on 4 vCPUs (AMD EPYC).", "r²SCAN single point with band energies, 2 runs (6 atoms, 405 k-points): 9 s (bands at 8 k-points) and 17 s (bands at 128 k-points) on 4 vCPUs (AMD EPYC).", "r²SCAN single point with band energies (6 atoms, 405 k-points, bands at 382 k-points): 10 s on 16 vCPUs (AMD EPYC).", "r²SCAN+SOC single point with band energies, 4 runs (6 atoms, 405 k-points): from 13 s (bands at 30 k-points) to 33 s (bands at 242 k-points) on 16 vCPUs (AMD EPYC), summing to 1.7 min.", "r²SCAN+SOC single point with band energies, 9 runs (6 atoms, 405 k-points): from 3.0 min (bands at 249 k-points) to 5.0 min (bands at 250 k-points) on 4 vCPUs (Intel Xeon), summing to 37 min.", "BoltzTraP2, band interpolation and Boltzmann transport, 4 runs (6 atoms, 10 bands): from 1.9 min to 4.2 min (both of those: 2,852 irreducible k-points) on 4 vCPUs (AMD EPYC), summing to 14 min.", "BoltzTraP2, band interpolation and search for valleys (6 atoms, 10 bands, 609 irreducible k-points): 26 s on 4 vCPUs (Intel Xeon).", "Together these used 3.9 vCPU-hours."]}}